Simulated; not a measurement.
{"series": "Exchange of hydroxide, oxide or water for HF, to give Hf(IV) with 2 × fluoride, at a net charge of q", "what_changes": "the net charge q, by protons", "about": "These values are gathered from the members' own records, and the series may have further members that aren't given here. A pair of members is compared in the methods that have both. The methods disagree on it if two put it in opposite orders, each by more than any stated margin, and it's otherwise too close to tell if one is within that margin. Signs are counted likewise. A percentage is null where the mean size is within the margin. Agreement between methods doesn't show that they're right.", "quantities": [{"quantity": "log₁₀ K of exchange, with 12 outer waters", "methods_and_checks": ["Single points in def2-TZVPD and SMD water, with any CCSD(T) in a local approximation (DLPNO) and near its basis limit, on B3LYP-D4's structures and vibrations of the lowest forms that a learned potential proposed, at 25 °C. Any CCSD(T) has ωB97M-V's outer waters. All methods share their arrangements, which scatter by about 6 kJ/mol a solute, so small differences between members may be chance. We found too few measured constants of this sort to check it. As a rough guide, this is the check of our binding constants. Against 553 binding constants that were measured, or follow from measured constants, ωB97M-V's values with 12 outer waters were 2.5 powers of ten off on average (50% of their mean size), with a mean error of +1.8."], "members": [{"member": "q = +2", "note": "[HfF(OH)(H₂O)₅]²⁺ + HF ⇌ [HfF₂(H₂O)₆]²⁺.", "ωB97M-V": 4.8, "PBE0-D3(BJ)": 0.8, "r²SCAN-D4": 2.5, "CCSD(T)": 3.7}, {"member": "q = 0", "note": "[HfF(OH)₃(H₂O)₃] + HF ⇌ [HfF₂(OH)₂(H₂O)₂] + 2 H₂O.", "ωB97M-V": 6.7, "PBE0-D3(BJ)": 8.2, "r²SCAN-D4": 5.1}, {"member": "q = −2", "note": "[HfF(OH)₅]²⁻ + HF ⇌ [HfF₂(OH)₄]²⁻ + H₂O.", "ωB97M-V": 7.9, "PBE0-D3(BJ)": 7.8, "r²SCAN-D4": 6.6, "CCSD(T)": 7.6}], "agreement": {"margin": 0.5, "all methods": {"on_each_member's_sign": {"agree": 3, "disagree": 0}, "on_each_pair's_order": {"agree": 2, "disagree": 0, "too_close_to_tell": 1}}, "PBE0-D3(BJ) against ωB97M-V": {"on_each_member's_sign": {"agree": 3, "disagree": 0}, "on_each_pair's_order": {"agree": 2, "disagree": 0, "too_close_to_tell": 1}, "mean_difference": -0.867, "mean_absolute_difference_as_percent_of_the_mean_size": 28.9, "mean_absolute_difference_in_changes_between_members_as_percent_of_their_mean_size": 177.4}, "r²SCAN-D4 against ωB97M-V": {"on_each_member's_sign": {"agree": 3, "disagree": 0}, "on_each_pair's_order": {"agree": 3, "disagree": 0}, "mean_difference": -1.73, "mean_absolute_difference_as_percent_of_the_mean_size": 26.8, "mean_absolute_difference_in_changes_between_members_as_percent_of_their_mean_size": 32.3}, "CCSD(T) against ωB97M-V": {"on_each_member's_sign": {"agree": 2, "disagree": 0}, "on_each_pair's_order": {"agree": 1, "disagree": 0}, "mean_difference": -0.7, "mean_absolute_difference_as_percent_of_the_mean_size": 11.0, "mean_absolute_difference_in_changes_between_members_as_percent_of_their_mean_size": 25.8}}}, {"quantity": "log₁₀ K of exchange, with no outer waters", "methods_and_checks": ["Single points in def2-TZVPD and SMD water, with any CCSD(T) in a local approximation (DLPNO) and near its basis limit, on B3LYP-D4's structures and vibrations of the lowest forms that a learned potential proposed, at 25 °C. Each species' form was chosen by ωB97M-V, allowing for outer waters, and so needn't be its lowest without them, or in another method. We found too few measured constants of this sort to check it. As a rough guide, this is the check of our binding constants. Against 553 binding constants that were measured, or follow from measured constants, ωB97M-V's values with no outer waters were 9.3 powers of ten off on average (185% of their mean size), with a mean error of +9.3."], "members": [{"member": "q = +2", "note": "[HfF(OH)(H₂O)₅]²⁺ + HF ⇌ [HfF₂(H₂O)₆]²⁺.", "ωB97M-V": 8.8, "PBE0-D3(BJ)": 7.3, "r²SCAN-D4": 9.2, "LC-ωPBE-D3(BJ)": 8.0, "CCSD(T)": 7.6}, {"member": "q = 0", "note": "[HfF(OH)₃(H₂O)₂] + HF ⇌ [HfF₂(OH)₂(H₂O)₂] + H₂O.", "ωB97M-V": 11.2, "PBE0-D3(BJ)": 11.0, "r²SCAN-D4": 11.5, "LC-ωPBE-D3(BJ)": 11.6, "CCSD(T)": 11.1}, {"member": "q = −2", "note": "[HfF(OH)₅]²⁻ + HF ⇌ [HfF₂(OH)₄]²⁻ + H₂O.", "ωB97M-V": 13.4, "PBE0-D3(BJ)": 13.5, "r²SCAN-D4": 13.9, "LC-ωPBE-D3(BJ)": 13.9, "CCSD(T)": 13.2}], "agreement": {"margin": 0.5, "all methods": {"on_each_member's_sign": {"agree": 3, "disagree": 0}, "on_each_pair's_order": {"agree": 3, "disagree": 0}}, "PBE0-D3(BJ) against ωB97M-V": {"on_each_member's_sign": {"agree": 3, "disagree": 0}, "on_each_pair's_order": {"agree": 3, "disagree": 0}, "mean_difference": -0.533, "mean_absolute_difference_as_percent_of_the_mean_size": 5.4, "mean_absolute_difference_in_changes_between_members_as_percent_of_their_mean_size": 34.8}, "r²SCAN-D4 against ωB97M-V": {"on_each_member's_sign": {"agree": 3, "disagree": 0}, "on_each_pair's_order": {"agree": 3, "disagree": 0}, "mean_difference": 0.4, "mean_absolute_difference_as_percent_of_the_mean_size": 3.6, "mean_absolute_difference_in_changes_between_members_as_percent_of_their_mean_size": 4.3}, "LC-ωPBE-D3(BJ) against ωB97M-V": {"on_each_member's_sign": {"agree": 3, "disagree": 0}, "on_each_pair's_order": {"agree": 3, "disagree": 0}, "mean_difference": 0.0333, "mean_absolute_difference_as_percent_of_the_mean_size": 5.1, "mean_absolute_difference_in_changes_between_members_as_percent_of_their_mean_size": 28.3}, "CCSD(T) against ωB97M-V": {"on_each_member's_sign": {"agree": 3, "disagree": 0}, "on_each_pair's_order": {"agree": 3, "disagree": 0}, "mean_difference": -0.5, "mean_absolute_difference_as_percent_of_the_mean_size": 4.5, "mean_absolute_difference_in_changes_between_members_as_percent_of_their_mean_size": 23.9}}}, {"quantity": "the product's shortest bond from the centre to that ligand, in Å", "methods_and_checks": ["B3LYP-D4 in C-PCM water, with no outer waters. Each species' form was chosen by ωB97M-V, allowing for outer waters, and so needn't be its lowest without them, or in another method."], "members": [{"member": "q = +2", "note": "In [HfF₂(H₂O)₆]²⁺.", "B3LYP-D4": 1.975}, {"member": "q = 0", "note": "In [HfF₂(OH)₂(H₂O)₂].", "B3LYP-D4": 2.009}, {"member": "q = −2", "note": "In [HfF₂(OH)₄]²⁻.", "B3LYP-D4": 2.068}]}]}